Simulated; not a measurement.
{"formula": "Ga4Sb3As", "space_group": "P-43m", "property": "orbital make-up of the electronic states", "method": {"name": "r²SCAN+rVV10, with Löwdin's projections of the states", "program": "our DFT code", "known_error": "In our tests on 61 crystals, our DFT code and VASP agreed within 0.05 eV on a centre and 1 point on a share nine times in ten, but another choice of orbitals often changes a share by 10 to 60% of itself, and typically moves a centre by 0.1 eV, or by 0.3 for an early metal's d and 0.7 for a metal's p."}, "notes": ["Our DFT code projects the states on free atoms' orbitals, made orthogonal by Löwdin's method, and our own script averages over energy, so counts and shares are approximate.", "A shell's centre is the mean energy of the middle 80% of its filled states, over all its element's atoms, and its marks are the means around their 10% and 90% points. Its count includes its share of the bonds, so a formally empty shell has one too.", "Energies are from the valence-band top, and states are counted down to −17 eV. A shell may have gaps between its marks, so its centre is a mean and needn't be a level. Weight in a distant band can pull a mark far out, and the centre too.", "The shares of the highest filled and the lowest empty state are means over any states that are degenerate with them. Those within 0.3 eV can differ, since a flatter band nearby can outweigh that state.", "The rest of the states lies in shells that aren't named, such as most elements' outer s, or in no orbital, as between the atoms.", "These states are calculated without spin–orbit coupling, which would split Sb 5p, and could mix or swap the make-up of the band edges.", "The remaining notes are on the crystal's structure and ground state.", "With spin–orbit coupling a gap in r²SCAN+rVV10 is usually too narrow, so it needn't be nearer the real one than the gap without."], "caution": "Some of these results are doubtful; see the notes after them.", "values": {"filled_shells": {"Ga 4s": {"electrons_per_atom": 1.1, "centre_eV": -7.05, "lower_mark_eV": -11.2, "upper_mark_eV": -3.8}, "Ga 4p": {"electrons_per_atom": 2.0, "centre_eV": null, "lower_mark_eV": null, "upper_mark_eV": -1.3}, "Sb 5s": {"electrons_per_atom": 1.4, "centre_eV": -9.65, "lower_mark_eV": -11.1, "upper_mark_eV": -5.2}, "Sb 5p": {"electrons_per_atom": 3.4, "centre_eV": -3.0, "lower_mark_eV": -6.6, "upper_mark_eV": -1.0}, "As 4s": {"electrons_per_atom": 1.5, "centre_eV": -11.41, "lower_mark_eV": -12.4, "upper_mark_eV": -7.2}, "As 4p": {"electrons_per_atom": 3.6, "centre_eV": -3.45, "lower_mark_eV": -6.7, "upper_mark_eV": -1.5}}, "shares_within_0.3_eV_of_the_valence_band_top_percent": {"Sb 5p": 62, "Ga 4p": 21, "As 4p": 15, "the rest": 2}, "shares_within_0.3_eV_of_the_conduction_band_bottom_percent": {"Ga 4s": 35, "Ga 4p": 23, "As 4s": 20, "Sb 5p": 14, "As 4p": 4, "the rest": 3}, "shares_of_the_highest_filled_state_percent": {"Sb 5p": 64, "Ga 4p": 17, "As 4p": 16, "the rest": 2}, "shares_of_the_lowest_empty_state_percent": {"Ga 4s": 38, "Ga 4p": 23, "As 4s": 22, "Sb 5p": 15, "the rest": 3}}, "structure": {"cell": {"a": 5.993}, "sites": [["Ga", "4e", 0.241, 0.241, 0.241], ["Sb", "3c", 0, 0.5, 0.5], ["As", "1a", 0, 0, 0]], "relaxed_in": "r²SCAN+rVV10", "starting_structure": "an ordered model of a disordered alloy, made by putting other elements into a structure from the Materials Project or the Crystallography Open Database and relaxing it with the learned potential PET-OMat"}, "ground_state": {"method": "r²SCAN+rVV10", "program": "our DFT code", "energy_above_hull_meV_per_atom": 24, "magnetic_order": "none"}, "notes_on_the_results": {"notes": ["Part of Ga 4p lies far down, among the s bands, which pull its lower mark down to −10.5 eV, and can pull its centre too, which comes out at −4.06 eV, so neither is given as a value.", "At the conduction-band bottom the band is so light that few k-points lie near it, so the shares within 0.3 eV of it may be off by 10 points.", "The remaining notes are on the crystal's structure and ground state.", "In r²SCAN+rVV10, a gap as narrow as this crystal's is often half the real one, or less."]}, "run_times": {"this_property": ["Our DFT code, r²SCAN+rVV10 single point with density of states (8 atoms, 5×5×5 k-mesh, 10×10×10 k-mesh for the density of states): 12 s on 16 vCPUs (AMD EPYC)."]}}